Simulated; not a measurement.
{"formula": "Sr5Ca3Si4", "space_group": "Pm", "property": "orbital make-up of the electronic states", "method": {"name": "r²SCAN, with Löwdin's projections of the states", "program": "our DFT code", "known_error": "In our tests on 61 crystals, our DFT code and VASP agreed within 0.05 eV on a centre and 1 point on a share nine times in ten, but another choice of orbitals often changes a share by 10 to 60% of itself, and typically moves a centre by 0.1 eV, or by 0.3 for an early metal's d and 0.7 for a metal's p."}, "notes": ["Our DFT code projects the states on free atoms' orbitals, made orthogonal by Löwdin's method, and our own script averages over energy, so counts and shares are approximate.", "A shell's centre is the mean energy of the middle 80% of its filled states, over all its element's atoms, and its marks are the means around their 10% and 90% points. Its count includes its share of the bonds, so a formally empty shell has one too.", "Energies are from the valence-band top, and states are counted down to −17 eV. A shell may have gaps between its marks, so its centre is a mean and needn't be a level. Weight in a distant band can pull a mark far out, and the centre too.", "The shares of the highest filled and the lowest empty state are means over any states that are degenerate with them. Those within 0.3 eV can differ, since a flatter band nearby can outweigh that state.", "The rest of the states lies in shells that aren't named, such as most elements' outer s, or in no orbital, as between the atoms. Most metals' empty p shells aren't projected on, so their neighbours' counts and shares take in part of that weight.", "The empty d shells of Sr and Ca are projected on for the shares, and not for the counts.", "The d shells of Sr and Ca are wide enough to take in part of the neighbours' states, so their weight in the filled states can be too high."], "values": {"filled_shells": {"Si 3p": {"electrons_per_atom": 4.4, "centre_eV": -0.86, "lower_mark_eV": -1.9, "upper_mark_eV": -0.3}}, "shares_within_0.3_eV_of_the_valence_band_top_percent": {"Si 3p": 66, "Sr 4d": 20, "Ca 3d": 10, "the rest": 4}, "shares_within_0.3_eV_of_the_conduction_band_bottom_percent": {"Sr 4d": 62, "Ca 3d": 18, "Si 3p": 7, "the rest": 13}, "shares_of_the_highest_filled_state_percent": {"Si 3p": 89, "Sr 4d": 3, "Ca 3d": 2, "the rest": 6}, "shares_of_the_lowest_empty_state_percent": {"Sr 4d": 65, "Ca 3d": 17, "Si 3p": 2, "the rest": 16}}, "structure": {"cell": {"a": 8.112, "b": 4.983, "c": 9.218, "beta": 90.7}, "sites": [["Sr", "1a", 0, 0, 0], ["Sr", "1a", 0.1273, 0, 0.3999], ["Sr", "1a", 0.4943, 0, 0.1363], ["Sr", "1b", 0.4601, 0.5, 0.4981], ["Sr", "1b", 0.9493, 0.5, 0.649], ["Ca", "1a", 0.62, 0, 0.7482], ["Ca", "1b", 0.329, 0.5, 0.894], ["Ca", "1b", 0.8246, 0.5, 0.244], ["Si", "1a", 0.2434, 0, 0.7261], ["Si", "1a", 0.7327, 0, 0.4264], ["Si", "1b", 0.2084, 0.5, 0.2074], ["Si", "1b", 0.7077, 0.5, 0.9245]], "relaxed_in": "r²SCAN", "starting_structure": "a calculated one from the Materials Project"}, "ground_state": {"method": "r²SCAN", "program": "our DFT code", "energy_above_hull_meV_per_atom": 4, "magnetic_order": "none"}, "notes_on_the_results": {"notes": ["The remaining notes are on the crystal's structure and ground state.", "At its size, the gap in r²SCAN is typically 20 to 40% too narrow, by our tests, and can be under half the real one."]}, "run_times": {"this_property": ["Our DFT code, r²SCAN single point with density of states, 2 runs (12 atoms, 96 k-points, 462-point k-mesh for the density of states): 58 to 59 s each on 16 vCPUs (AMD EPYC).", "Of these, the runs added for the analysis of the shells (methods run: r²SCAN) used 15 vCPU-minutes.", "Of these, the runs added for the analysis of the band edges (methods run: r²SCAN) used 16 vCPU-minutes.", "A calculation may also rest on runs that weren't added for it."]}}